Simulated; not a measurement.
{"material": "amorphous ErNbO₄ on Si₃Ge", "family": "amorphous insulators on silicon, germanium and other cubic channels", "design": {"channel": "Si3Ge", "host": "Nb", "guest": "Er", "share": 0.5, "nitrogen": 0}, "what": "one periodic stack of amorphous ErNbO₄ and Si₃Ge(001), with two interfaces", "formula": "Er19Nb19Ge24O92Si64", "method": "A stack is periodic, with two abrupt interfaces on Si₃Ge(001), and has no native oxide, interlayer, hydrogen or fixed charge. The insulator has just enough extra anions to take the electrons of the faces' cut bonds. The channel is an unstrained, ordered cell of eight atoms, and not a random alloy. The insulator was melted and quenched between the faces by the learned potential PET-MAD, with every mass set to 25 u, under restraints that keep the channel whole, its back bonds free of anions, the anions apart and the film unpolarised. Then r²SCAN relaxed it for up to about eight steps at one k-point, with the channel's inner planes held, and lined up the two sides by the potentials at their atoms. The insulator's edges are medians over 6 cells of the glass alone, which PET-MAD quenched and r²SCAN relaxed. They are from PBE0 with 1/ε∞ of exact exchange, in one snapshot of PET-MAD's zero-point and 300 K vibrations. The channel's edges are HSE06's at r²SCAN's lattice, with the valence edge raised as spin–orbit coupling raises r²SCAN's. The code is our DFT code, but for the channel's lattice and spin–orbit shift and the glass's ε∞, which are VASP's.", "check_against_measurements": {"summary": "This method failed its check, against internal photoemission from one group on 12 channels and photoemission from seven groups on silicon. Between channels, a change in the insulator's conduction edge over the channel's valence edge was 0.68 eV off (root mean square), where 0.5 was allowed and predicting no change gives 0.70. A change of insulator was 0.69 eV off for electrons, against 0.64, and 0.87 for holes, against 0.92. Without silica, both were about twice as far off as predicting no change. Against internal photoemission, the conduction edges of insulators other than silica lay 0.5 eV too low on silicon, on average, and 0.5 eV too high on germanium. Barriers for holes were 0.7 eV too high on average, and Al₂O₃'s and HfO₂'s on silicon 0.9 to 2.3 eV too high. Nine of the alloy channels weren't compared, SiGe among them. The channel's gap, which the barrier for electrons subtracts, is unchecked, as are the density, the permittivity and the bonds.", "properties": {}}, "known_limit": "Where our DFT code holds a lanthanide's 4f shell in the core, it uses pslibrary's PAW files with an added f projector. That projector was set by agreement with VASP, so a repeat in VASP isn't wholly independent.", "caveats": ["The potential feels no long-range field, and it sets where the ions near the interface end up, and so the interface's dipole. Melting eight pairs again in r²SCAN moved their mean barriers by up to 0.7 eV, and the standard errors leave that out.", "A stack has a gap if r²SCAN gives it over 0.3 eV at its one k-point. The others are averaged in, and the mean is unsound if they are the majority.", "The learned potential treated Er as Y. DFT has Er with its 4f shell in the core, so the edges leave out any 4f levels.", "By our own rule, a cell is partly crystallised if its cations' strongest Bragg peak is over half a perfect crystal's. Glassy ones have 0.15 to 0.4 of it, and some lie between.", "The hybrid's gaps of these glasses can miss those of real films by about 2 eV either way. Silica's is 9.9 eV against a measured 8.9 (Afanas'ev and Stesmans, 2000)."], "this_stack": {"electron_barrier_ev": 1.041, "hole_barrier_ev": 3.407, "r2scan_gap_at_one_k_point_ev": 0.96}, "mean_of_all_stacks": {"electron_barrier_ev": 0.683, "hole_barrier_ev": 3.765, "percent_with_a_gap": 60.0}, "partly_crystallised": false, "strongest_bragg_peak_of_the_cations": 0.263, "mean_atom_of_the_channel_faces": {"bonds_to_insulator_anions": 1.938, "bonds_to_insulator_cations": 0.0, "bonds_along_the_face": 0.125, "share_with_under_four_bonds": 0.0}, "largest_force_left_ev_angstrom": 0.092, "quench_ps": 13.8, "structure_from_learned_potential": {"lattice_angstrom": [[10.99, 0.0, 0.0], [0.0, 10.99, 0.0], [0.0, 0.0, 31.514]], "sites_fractional": [["Si", 0.9862, 0.9868, 0.4313], ["Si", 0.2788, 0.2867, 0.441], ["Si", 0.0256, 0.5341, 0.441], ["Si", 0.2257, 0.7435, 0.4314], ["Si", 0.5331, 0.0298, 0.4409], ["Si", 0.7399, 0.2335, 0.4361], ["Si", 0.4897, 0.4893, 0.4374], ["Si", 0.7911, 0.7767, 0.4418], ["Ge", 0.1263, 0.381, 0.3974], ["Si", 0.3811, 0.1328, 0.3986], ["Ge", 0.1157, 0.8722, 0.3864], ["Si", 0.3788, 0.6307, 0.3949], ["Ge", 0.6235, 0.3723, 0.394], ["Si", 0.8779, 0.131, 0.3914], ["Ge", 0.6293, 0.8729, 0.3986], ["Si", 0.8834, 0.6325, 0.3949], ["Si", 0.0043, 0.255, 0.3501], ["Ge", 0.2556, 0.0067, 0.3507], ["Si", 0.995, 0.7453, 0.3455], ["Ge", 0.253, 0.5043, 0.3499], ["Si", 0.4987, 0.2493, 0.3494], ["Ge", 0.7514, 0.9996, 0.3496], ["Si", 0.5028, 0.7527, 0.3511], ["Ge", 0.7526, 0.5031, 0.3512], ["Si", 0.1236, 0.1264, 0.3051], ["Si", 0.3764, 0.3736, 0.3051], ["Si", 0.1236, 0.6264, 0.3051], ["Si", 0.3764, 0.8736, 0.3051], ["Si", 0.6236, 0.1264, 0.3051], ["Si", 0.8764, 0.3736, 0.3051], ["Si", 0.6236, 0.6264, 0.3051], ["Si", 0.8764, 0.8736, 0.3051], ["Si", 0.9986, 0.0014, 0.2625], ["Si", 0.2514, 0.2486, 0.2625], ["Si", 0.9986, 0.5014, 0.2625], ["Si", 0.2514, 0.7486, 0.2625], ["Si", 0.4986, 0.0014, 0.2625], ["Si", 0.7514, 0.2486, 0.2625], ["Si", 0.4986, 0.5014, 0.2625], ["Si", 0.7514, 0.7486, 0.2625], ["Ge", 0.1236, 0.3736, 0.2189], ["Si", 0.3764, 0.1264, 0.2189], ["Ge", 0.1236, 0.8736, 0.2189], ["Si", 0.3764, 0.6264, 0.2189], ["Ge", 0.6236, 0.3736, 0.2189], ["Si", 0.8764, 0.1264, 0.2189], ["Ge", 0.6236, 0.8736, 0.2189], ["Si", 0.8764, 0.6264, 0.2189], ["Si", 0.9986, 0.2486, 0.1744], ["Ge", 0.2514, 0.0014, 0.1744], ["Si", 0.9986, 0.7486, 0.1744], ["Ge", 0.2514, 0.5014, 0.1744], ["Si", 0.4986, 0.2486, 0.1744], ["Ge", 0.7514, 0.0014, 0.1744], ["Si", 0.4986, 0.7486, 0.1744], ["Ge", 0.7514, 0.5014, 0.1744], ["Si", 0.1236, 0.1264, 0.1308], ["Si", 0.3764, 0.3736, 0.1308], ["Si", 0.1236, 0.6264, 0.1308], ["Si", 0.3764, 0.8736, 0.1308], ["Si", 0.6236, 0.1264, 0.1308], ["Si", 0.8764, 0.3736, 0.1308], ["Si", 0.6236, 0.6264, 0.1308], ["Si", 0.8764, 0.8736, 0.1308], ["Si", 0.9977, 0.0024, 0.0871], ["Si", 0.2498, 0.2515, 0.0862], ["Si", 0.9988, 0.4994, 0.0889], ["Si", 0.2562, 0.7442, 0.0885], ["Si", 0.4986, 0.0026, 0.0908], ["Si", 0.7465, 0.2547, 0.086], ["Si", 0.4954, 0.5055, 0.0857], ["Si", 0.7561, 0.7463, 0.0878], ["Ge", 0.1208, 0.3792, 0.0431], ["Si", 0.3798, 0.1229, 0.0457], ["Ge", 0.1213, 0.8614, 0.0465], ["Si", 0.3755, 0.6292, 0.0396], ["Ge", 0.6287, 0.3951, 0.0378], ["Si", 0.8785, 0.1366, 0.0441], ["Ge", 0.6241, 0.8754, 0.0499], ["Si", 0.8865, 0.6271, 0.0436], ["Si", 0.981, 0.2736, 0.9971], ["Ge", 0.2776, 0.9662, 0.0071], ["Si", 0.0372, 0.7135, 0.9996], ["Ge", 0.2018, 0.5449, 0.9987], ["Si", 0.4967, 0.1926, 0.9886], ["Ge", 0.7332, 0.0183, 0.0047], ["Si", 0.4998, 0.7718, 0.0017], ["Ge", 0.7833, 0.5006, 0.992], ["O", 0.3938, 0.3655, 0.7846], ["O", 0.3141, 0.3369, 0.862], ["O", 0.4095, 0.1745, 0.9468], ["Nb", 0.9445, 0.907, 0.7353], ["Nb", 0.4652, 0.1712, 0.6919], ["Er", 0.6183, 0.9787, 0.7495], ["Nb", 0.5273, 0.9086, 0.8516], ["O", 0.4459, 0.747, 0.5395], ["O", 0.6816, 0.3535, 0.5521], ["O", 0.4513, 0.9528, 0.5948], ["Nb", 0.3419, 0.0572, 0.9075], ["Er", 0.1676, 0.3282, 0.91], ["O", 0.0556, 0.0733, 0.7208], ["Er", 0.2721, 0.7232, 0.7879], ["O", 0.5584, 0.547, 0.477], ["O", 0.1289, 0.3572, 0.681], ["O", 0.6475, 0.79, 0.6463], ["Nb", 0.3138, 0.3162, 0.5403], ["Er", 0.2934, 0.4257, 0.7253], ["O", 0.8425, 0.9969, 0.6056], ["O", 0.5217, 0.9606, 0.685], ["O", 0.1626, 0.7553, 0.5378], ["O", 0.2284, 0.5513, 0.6419], ["O", 0.6198, 0.1151, 0.9811], ["O", 0.1679, 0.8732, 0.6242], ["Nb", 0.9087, 0.1819, 0.6134], ["O", 0.4352, 0.8349, 0.8112], ["O", 0.9173, 0.2371, 0.6745], ["O", 0.9548, 0.9741, 0.7931], ["O", 0.0104, 0.1984, 0.827], ["O", 0.0721, 0.0228, 0.4715], ["O", 0.9238, 0.3092, 0.755], ["Er", 0.787, 0.638, 0.6266], ["O", 0.504, 0.1497, 0.6331], ["Er", 0.2864, 0.6499, 0.5776], ["Er", 0.8729, 0.3765, 0.5322], ["O", 0.7916, 0.3756, 0.8419], ["O", 0.3947, 0.9021, 0.9], ["O", 0.6357, 0.0768, 0.5592], ["O", 0.5826, 0.5934, 0.6017], ["O", 0.8842, 0.3742, 0.9799], ["O", 0.1274, 0.6433, 0.4513], ["Nb", 0.1571, 0.9158, 0.5131], ["Nb", 0.4942, 0.7818, 0.6787], ["O", 0.9643, 0.5275, 0.798], ["Er", 0.6466, 0.9935, 0.6296], ["O", 0.6811, 0.4746, 0.7405], ["O", 0.6661, 0.8475, 0.5477], ["O", 0.2208, 0.5995, 0.736], ["Nb", 0.0491, 0.2438, 0.7201], ["O", 0.1187, 0.8434, 0.7339], ["Er", 0.2498, 0.9968, 0.7326], ["O", 0.2621, 0.0073, 0.5426], ["O", 0.6337, 0.8073, 0.8809], ["O", 0.9751, 0.5058, 0.4885], ["O", 0.6038, 0.7378, 0.9688], ["O", 0.088, 0.5469, 0.5754], ["O", 0.9254, 0.7541, 0.597], ["O", 0.2292, 0.2616, 0.4895], ["O", 0.7052, 0.4543, 0.6553], ["Nb", 0.5054, 0.9054, 0.5423], ["O", 0.4565, 0.225, 0.539], ["O", 0.8649, 0.6917, 0.8687], ["O", 0.2743, 0.5872, 0.838], ["Nb", 0.9978, 0.8979, 0.618], ["O", 0.8111, 0.961, 0.9591], ["O", 0.8865, 0.1787, 0.5524], ["O", 0.812, 0.2933, 0.4743], ["Nb", 0.3914, 0.4719, 0.8342], ["O", 0.3758, 0.7451, 0.6384], ["Er", 0.7562, 0.3186, 0.7072], ["O", 0.7651, 0.5643, 0.9407], ["Nb", 0.5427, 0.4839, 0.644], ["Nb", 0.9442, 0.3663, 0.8222], ["Er", 0.0139, 0.9913, 0.9474], ["O", 0.4464, 0.0886, 0.8587], ["O", 0.9644, 0.563, 0.6559], ["O", 0.812, 0.5678, 0.5604], ["O", 0.6369, 0.9891, 0.8167], ["O", 0.0529, 0.081, 0.6189], ["O", 0.9818, 0.7841, 0.9584], ["Nb", 0.6117, 0.6143, 0.7621], ["Nb", 0.9342, 0.6896, 0.8144], ["O", 0.4523, 0.3419, 0.6897], ["O", 0.6051, 0.7703, 0.7342], ["O", 0.3517, 0.8177, 0.7188], ["O", 0.0837, 0.7542, 0.8192], ["O", 0.2178, 0.0067, 0.9557], ["O", 0.7848, 0.7142, 0.4884], ["Er", 0.7136, 0.5396, 0.8715], ["O", 0.3856, 0.3881, 0.4518], ["O", 0.4237, 0.0997, 0.7506], ["O", 0.2988, 0.112, 0.6783], ["O", 0.5277, 0.4987, 0.8668], ["O", 0.6469, 0.1233, 0.4534], ["O", 0.9709, 0.3443, 0.6003], ["O", 0.9959, 0.9141, 0.5425], ["O", 0.3326, 0.4811, 0.5448], ["Er", 0.8152, 0.0027, 0.5324], ["O", 0.4832, 0.3672, 0.6061], ["O", 0.8746, 0.9026, 0.4543], ["O", 0.2566, 0.8436, 0.4682], ["O", 0.4552, 0.5906, 0.7828], ["O", 0.0426, 0.2037, 0.9567], ["O", 0.6302, 0.1691, 0.7143], ["O", 0.8815, 0.7647, 0.761], ["Er", 0.2712, 0.0643, 0.6114], ["O", 0.2338, 0.2558, 0.5861], ["Nb", 0.0762, 0.4703, 0.6291], ["Er", 0.2003, 0.7242, 0.6831], ["Er", 0.7688, 0.7752, 0.9312], ["O", 0.7314, 0.202, 0.6237], ["O", 0.2112, 0.0195, 0.8021], ["Er", 0.6331, 0.6337, 0.5309], ["O", 0.0319, 0.4042, 0.8694], ["O", 0.205, 0.1233, 0.879], ["O", 0.5256, 0.334, 0.9979], ["O", 0.4941, 0.5934, 0.6894], ["O", 0.8, 0.9801, 0.7195], ["O", 0.2213, 0.4685, 0.9504], ["O", 0.4875, 0.9773, 0.4867], ["O", 0.3962, 0.8698, 0.9872], ["Er", 0.3335, 0.1905, 0.811], ["Er", 0.9699, 0.6742, 0.534], ["O", 0.959, 0.8543, 0.6728], ["Nb", 0.0613, 0.0388, 0.8324], ["Nb", 0.5932, 0.2411, 0.5795], ["O", 0.7118, 0.6326, 0.8082], ["O", 0.0064, 0.9674, 0.882], ["O", 0.1871, 0.2652, 0.7559]]}, "structure_after_r2scan": {"lattice_angstrom": [[10.99, 0.0, 0.0], [0.0, 10.99, 0.0], [0.0, 0.0, 31.514]], "sites_fractional": [["Si", 0.983, 0.9807, 0.4313], ["Si", 0.2785, 0.284, 0.4416], ["Si", 0.0187, 0.5282, 0.4401], ["Si", 0.2211, 0.7342, 0.4283], ["Si", 0.5301, 0.0261, 0.4406], ["Si", 0.7364, 0.229, 0.4369], ["Si", 0.4851, 0.4886, 0.4365], ["Si", 0.7847, 0.7735, 0.4407], ["Ge", 0.1216, 0.3741, 0.3987], ["Si", 0.3805, 0.1318, 0.3991], ["Ge", 0.1137, 0.8703, 0.3856], ["Si", 0.378, 0.6282, 0.3935], ["Ge", 0.6218, 0.3703, 0.3948], ["Si", 0.8777, 0.1298, 0.3928], ["Ge", 0.6243, 0.8702, 0.3985], ["Si", 0.8794, 0.6298, 0.3948], ["Si", 0.0022, 0.2519, 0.3498], ["Ge", 0.2552, 0.0066, 0.3504], ["Si", 0.9922, 0.7428, 0.3452], ["Ge", 0.2492, 0.5, 0.3501], ["Si", 0.4979, 0.2484, 0.3493], ["Ge", 0.7509, 0.998, 0.35], ["Si", 0.501, 0.7511, 0.3499], ["Ge", 0.7503, 0.5009, 0.3507], ["Si", 0.1236, 0.1264, 0.3051], ["Si", 0.3764, 0.3736, 0.3051], ["Si", 0.1236, 0.6264, 0.3051], ["Si", 0.3764, 0.8736, 0.3051], ["Si", 0.6236, 0.1264, 0.3051], ["Si", 0.8764, 0.3736, 0.3051], ["Si", 0.6236, 0.6264, 0.3051], ["Si", 0.8764, 0.8736, 0.3051], ["Si", 0.9986, 0.0014, 0.2625], ["Si", 0.2514, 0.2486, 0.2625], ["Si", 0.9986, 0.5014, 0.2625], ["Si", 0.2514, 0.7486, 0.2625], ["Si", 0.4986, 0.0014, 0.2625], ["Si", 0.7514, 0.2486, 0.2625], ["Si", 0.4986, 0.5014, 0.2625], ["Si", 0.7514, 0.7486, 0.2625], ["Ge", 0.1236, 0.3736, 0.2189], ["Si", 0.3764, 0.1264, 0.2189], ["Ge", 0.1236, 0.8736, 0.2189], ["Si", 0.3764, 0.6264, 0.2189], ["Ge", 0.6236, 0.3736, 0.2189], ["Si", 0.8764, 0.1264, 0.2189], ["Ge", 0.6236, 0.8736, 0.2189], ["Si", 0.8764, 0.6264, 0.2189], ["Si", 0.9986, 0.2486, 0.1744], ["Ge", 0.2514, 0.0014, 0.1744], ["Si", 0.9986, 0.7486, 0.1744], ["Ge", 0.2514, 0.5014, 0.1744], ["Si", 0.4986, 0.2486, 0.1744], ["Ge", 0.7514, 0.0014, 0.1744], ["Si", 0.4986, 0.7486, 0.1744], ["Ge", 0.7514, 0.5014, 0.1744], ["Si", 0.1236, 0.1264, 0.1308], ["Si", 0.3764, 0.3736, 0.1308], ["Si", 0.1236, 0.6264, 0.1308], ["Si", 0.3764, 0.8736, 0.1308], ["Si", 0.6236, 0.1264, 0.1308], ["Si", 0.8764, 0.3736, 0.1308], ["Si", 0.6236, 0.6264, 0.1308], ["Si", 0.8764, 0.8736, 0.1308], ["Si", 0.998, 0.0014, 0.0868], ["Si", 0.2501, 0.251, 0.0862], ["Si", 0.9991, 0.4976, 0.0884], ["Si", 0.2566, 0.7434, 0.0877], ["Si", 0.4996, 0.0018, 0.0905], ["Si", 0.7461, 0.2536, 0.0854], ["Si", 0.4953, 0.5037, 0.0847], ["Si", 0.7567, 0.7455, 0.088], ["Ge", 0.1207, 0.3762, 0.0422], ["Si", 0.3795, 0.1225, 0.0455], ["Ge", 0.1197, 0.8608, 0.0456], ["Si", 0.3747, 0.6262, 0.0381], ["Ge", 0.6275, 0.3914, 0.0367], ["Si", 0.8778, 0.1336, 0.0433], ["Ge", 0.6256, 0.8738, 0.0499], ["Si", 0.8857, 0.6255, 0.043], ["Si", 0.9796, 0.2701, 0.9965], ["Ge", 0.2758, 0.9661, 0.0069], ["Si", 0.0362, 0.7112, 0.999], ["Ge", 0.1998, 0.5408, 0.9972], ["Si", 0.4976, 0.1874, 0.9876], ["Ge", 0.7339, 0.0143, 0.0039], ["Si", 0.5, 0.7726, 0.002], ["Ge", 0.783, 0.4961, 0.9917], ["O", 0.3909, 0.3477, 0.7833], ["O", 0.3095, 0.3241, 0.8608], ["O", 0.4104, 0.1675, 0.945], ["Nb", 0.9492, 0.8975, 0.7354], ["Nb", 0.462, 0.1551, 0.6909], ["Er", 0.624, 0.9658, 0.7454], ["Nb", 0.5162, 0.8815, 0.8508], ["O", 0.4252, 0.7383, 0.5408], ["O", 0.6937, 0.3311, 0.5614], ["O", 0.4445, 0.9494, 0.5961], ["Nb", 0.3421, 0.0473, 0.9073], ["Er", 0.1649, 0.3176, 0.9098], ["O", 0.056, 0.0595, 0.7197], ["Er", 0.2556, 0.7097, 0.7852], ["O", 0.5502, 0.5457, 0.4773], ["O", 0.1243, 0.3524, 0.6824], ["O", 0.638, 0.7728, 0.6431], ["Nb", 0.3158, 0.3054, 0.5428], ["Er", 0.2867, 0.4101, 0.7265], ["O", 0.8365, 0.9712, 0.6025], ["O", 0.5273, 0.9495, 0.6835], ["O", 0.1443, 0.728, 0.5314], ["O", 0.1972, 0.5544, 0.6403], ["O", 0.6177, 0.1057, 0.9795], ["O", 0.1586, 0.8363, 0.6145], ["Nb", 0.9044, 0.159, 0.6112], ["O", 0.4121, 0.806, 0.8152], ["O", 0.9228, 0.2258, 0.6727], ["O", 0.9551, 0.9658, 0.7925], ["O", 0.9977, 0.1898, 0.828], ["O", 0.0667, 0.0083, 0.4733], ["O", 0.9167, 0.2968, 0.754], ["Er", 0.7628, 0.6109, 0.6228], ["O", 0.5187, 0.145, 0.6333], ["Er", 0.26, 0.645, 0.5782], ["Er", 0.8703, 0.3664, 0.5326], ["O", 0.7859, 0.3824, 0.8458], ["O", 0.399, 0.8922, 0.9025], ["O", 0.6313, 0.0646, 0.5588], ["O", 0.5658, 0.5739, 0.5984], ["O", 0.8847, 0.3717, 0.9783], ["O", 0.1252, 0.6329, 0.4476], ["Nb", 0.1497, 0.8924, 0.5114], ["Nb", 0.4887, 0.7677, 0.6773], ["O", 0.9615, 0.517, 0.7974], ["Er", 0.6412, 0.9752, 0.6259], ["O", 0.6836, 0.4634, 0.7348], ["O", 0.6448, 0.8387, 0.5472], ["O", 0.2214, 0.5892, 0.7323], ["Nb", 0.0429, 0.2334, 0.7197], ["O", 0.124, 0.8305, 0.7376], ["Er", 0.2474, 0.9885, 0.7329], ["O", 0.267, 0.9696, 0.542], ["O", 0.6258, 0.7766, 0.879], ["O", 0.9669, 0.5021, 0.488], ["O", 0.6015, 0.7423, 0.9673], ["O", 0.0528, 0.5376, 0.5768], ["O", 0.9009, 0.733, 0.5984], ["O", 0.2352, 0.2545, 0.4907], ["O", 0.679, 0.4227, 0.6505], ["Nb", 0.4822, 0.8962, 0.5417], ["O", 0.4676, 0.2276, 0.5319], ["O", 0.8569, 0.6875, 0.868], ["O", 0.2607, 0.5655, 0.8309], ["Nb", 0.9875, 0.8711, 0.6164], ["O", 0.8099, 0.9539, 0.9579], ["O", 0.8833, 0.1564, 0.5507], ["O", 0.8017, 0.2906, 0.4765], ["Nb", 0.385, 0.4579, 0.8316], ["O", 0.3668, 0.7309, 0.638], ["Er", 0.7547, 0.3033, 0.7021], ["O", 0.7608, 0.5634, 0.9404], ["Nb", 0.5204, 0.4642, 0.6401], ["Nb", 0.9349, 0.3612, 0.824], ["Er", 0.0113, 0.9848, 0.948], ["O", 0.4407, 0.0685, 0.856], ["O", 0.9238, 0.5268, 0.6554], ["O", 0.7904, 0.5549, 0.5568], ["O", 0.621, 0.9555, 0.8123], ["O", 0.047, 0.0501, 0.619], ["O", 0.9797, 0.7806, 0.9574], ["Nb", 0.6108, 0.5979, 0.7589], ["Nb", 0.9271, 0.6783, 0.8142], ["O", 0.4323, 0.3253, 0.6869], ["O", 0.5998, 0.7567, 0.7321], ["O", 0.3487, 0.8133, 0.7164], ["O", 0.0771, 0.7407, 0.8193], ["O", 0.2155, 0.0002, 0.9542], ["O", 0.7752, 0.7165, 0.4887], ["Er", 0.6982, 0.5489, 0.872], ["O", 0.3797, 0.3906, 0.4514], ["O", 0.4183, 0.0886, 0.7492], ["O", 0.3039, 0.0816, 0.6745], ["O", 0.5172, 0.4941, 0.8649], ["O", 0.6451, 0.1167, 0.4539], ["O", 0.9725, 0.3205, 0.5975], ["O", 0.9829, 0.8858, 0.5409], ["O", 0.2986, 0.4701, 0.5496], ["Er", 0.807, 0.9821, 0.5314], ["O", 0.4562, 0.3502, 0.6007], ["O", 0.8678, 0.8993, 0.4531], ["O", 0.2509, 0.8304, 0.4669], ["O", 0.4561, 0.5696, 0.7793], ["O", 0.041, 0.1981, 0.956], ["O", 0.6262, 0.1609, 0.7152], ["O", 0.8808, 0.7569, 0.7609], ["Er", 0.254, 0.0324, 0.6097], ["O", 0.2392, 0.2163, 0.5832], ["Nb", 0.0528, 0.4574, 0.6294], ["Er", 0.1953, 0.7189, 0.6825], ["Er", 0.7661, 0.7699, 0.9314], ["O", 0.7396, 0.1701, 0.6271], ["O", 0.2057, 0.016, 0.8012], ["Er", 0.6206, 0.636, 0.5294], ["O", 0.0304, 0.394, 0.8693], ["O", 0.2044, 0.1136, 0.8777], ["O", 0.5308, 0.3291, 0.9946], ["O", 0.4908, 0.5801, 0.6862], ["O", 0.8045, 0.9647, 0.7165], ["O", 0.2129, 0.4596, 0.9489], ["O", 0.483, 0.968, 0.4856], ["O", 0.3967, 0.8722, 0.9882], ["Er", 0.3308, 0.176, 0.811], ["Er", 0.9492, 0.6644, 0.5333], ["O", 0.9787, 0.8311, 0.6736], ["Nb", 0.0578, 0.0344, 0.8333], ["Nb", 0.5826, 0.2235, 0.578], ["O", 0.7096, 0.6173, 0.8055], ["O", 0.0036, 0.9629, 0.8827], ["O", 0.185, 0.2503, 0.7548]]}, "definitions": "The barrier for holes is the channel's valence edge less the insulator's, and that for electrons is the insulator's conduction edge less the channel's. By our own rule, the glass's valence edge passes over one filled level for every 20 anions, which in oxides usually puts it 0.2 to 0.7 eV under the highest, and with nitrogen can put it further. Its conduction edge passes over up to as many empty levels that are spread over fewer than ten atoms.", "run_times": ["r²SCAN and HSE06 on the channel's crystal in our DFT code (8 atoms): 120 s on 16 vCPUs (Intel Xeon).", "melt, quench and vibrations of the glass with PET-MAD, 6 runs (102 atoms): 1,194 to 3,096 s each on 4 vCPUs (AMD EPYC, Intel Xeon).", "r²SCAN relaxation of the glass in our DFT code, 6 runs (102 atoms): 363 to 1,024 s each on 16 vCPUs (AMD EPYC, Intel Xeon).", "levels of the glass in our DFT code, once with HSE06 and twice with dielectric-dependent PBE0, 6 runs (102 atoms): 298 to 572 s each on 16 vCPUs (AMD EPYC, Intel Xeon).", "melt and quench of the insulator on the channel with PET-MAD, 10 runs (218 atoms): 620 to 1,267 s each on 16 vCPUs (AMD EPYC, Intel Xeon).", "r²SCAN relaxation of the stack in our DFT code, 10 runs (218 atoms): 246 to 762 s each on 16 vCPUs (AMD EPYC, Intel Xeon)."]}